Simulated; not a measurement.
{"formula": "MgZrIn", "space_group": "Amm2", "property": "optical response and colour of a metal", "method": {"name": "r²SCAN", "program": "dft", "known_error": "In our tests on 21 metals, its reflectance near 633 nm missed the measured one by 4 percentage points in the median, but by 19 to 28 in copper, TiN and AuAl₂, and in an earlier test by 38 in VN."}, "notes": ["The spectrum is that of independent particles, without local fields or spin–orbit coupling. The free electrons' damping isn't calculated, but taken as 0.1 eV. The transitions between bands are smeared by 0.1 eV, and their lifetimes, which would smooth peaks and dips, are left out.", "A reflectance is a flat surface's at normal incidence, and the colour is that of its mirror reflection in daylight. They and ε are means over polarisations. The film is free-standing and has that mean ε, and the sunlight is AM1.5G. The sphere is far smaller than the wavelength, and a value for a range is a mean over photon energy. The dip is the lowest clear local minimum from 390 to 750 nm, and its place is only rough.", "The lowest plasmon is taken as the first energy at which ε₁ rises through zero with an ε₂ under 2, or under 5 if that zero is sharp. The strongest peak of energy loss can lie far higher. Over 8 eV ε₁ often grazes zero, so the plasmon can be many eV wide, and another zero could have counted. Its energy hasn't been tested against measurement."], "values": {"unscreened_plasma_energy_of_free_electrons_eV": 3.57, "least_unscreened_plasma_energy_over_polarisations_eV": 2.9, "polarisation_of_plasmon_and_onset": "along b", "lowest_plasmon_eV": 13.5, "interband_onset_eV": null, "reflectance_percent": {"450 nm": 47, "550 nm": 49, "633 nm": 48, "650 nm": 49}, "permittivity_at_633_nm": {"ε1": 3.8, "ε2": 17}, "dip_in_reflectance": {"wavelength_nm": 440, "reflectance_percent": 47}, "interband_ε2": {"0.5 eV": 53, "0.75 eV": 36, "1 eV": 30, "1.25 eV": 23, "1.5 eV": 18, "2 eV": 17, "3 eV": 16, "5 eV": 9.5}, "colour_CIELAB": {"L*": 75, "a*": -1, "b*": 1, "C*": 2}, "sunlight_absorbed_by_an_opaque_piece_percent": 46, "daylight_through_a_10_nm_film_percent": 26, "width_of_hyperbolic_range_eV": 0.0, "absorption_of_a_small_sphere_in_water_um2_per_um3": {"400 to 700 nm": 14, "700 to 1350 nm": 6.4}, "mean_interband_ε2_from_800_to_2500_nm": 31}, "structure": {"cell": {"a": 4.542, "b": 4.192, "c": 13.746}, "sites": [["Mg", "2a", 0, 0, 0], ["Mg", "2a", 0, 0, 0.3287], ["Zr", "2b", 0.5, 0, 0.1594], ["Zr", "2b", 0.5, 0, 0.8364], ["In", "2a", 0, 0, 0.6757], ["In", "2b", 0.5, 0, 0.494]], "relaxed_in": "r²SCAN", "starting_structure": "a calculated one from the Open Quantum Materials Database"}, "ground_state": {"method": "r²SCAN", "program": "dft", "energy_above_hull_meV_per_atom": 21, "magnetic_order": "none"}, "notes_on_the_results": {"notes": ["The free electrons' plasma energy is 3.57 eV (2.9 along a, 4.5 along b and 3.1 along c). The plasmon is given for light polarised along b, where the crystal conducts best. That polarisation's ε₁ first rises through zero at 1.87 eV, but with an ε₂ of 14 that is too damped to count as a plasmon. The lowest zero that is sharp, or has little loss, is the plasmon at 13.50 eV.", "For light polarised along b, the ε₂ of the transitions between bands is already over 1 at 0.3 eV, the lowest energy that is looked at, so no onset is given. A clear window, in which it stays under 1 just above the plasmon, is looked for only where the plasmon lies under 5 eV.", "At 633 nm, depending on the polarisation, it reflects 46% along a, 47% along b and 53% along c, a contrast of 7 points.", "The absorption of a small sphere of it in water has no strong, clear peak between 0.5 and 5 eV, but rises to 57 μm² per μm³ by 5 eV. The sphere's plasmon needs ε₁ near −3.5 and a small ε₂.", "From 0.74 eV to 1.87 eV, ε₁ is negative for one polarisation and positive for another, and that is the widest of several such stretches. But to count as hyperbolic it has to be larger in size than ε₂ in both, and no such range is 0.05 eV wide. Within that stretch it comes nearest at 1.53 eV, where ε is 4.1 + 14i along a, −5.1 + 17i along b and 3.7 + 23i along c."]}, "run_times": {"this_property": ["r²SCAN single point with independent-particle optics (6 atoms, 480 k-points, 240-point k-mesh for the optics, 84 bands, k·p interpolation between the k-points): 63 s on 4 vCPUs (AMD EPYC)."]}}